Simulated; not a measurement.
{"formula": "Al2Se3", "space_group": "Cc", "property": "point defect", "of": {"defect": "interstitial H"}, "method": {"name": "r²SCAN+rVV10 supercell at one k-point, searched from several starting structures in PBEsol, corrected for its size, and set against HSE06's band edges", "program": "VASP 6.6.1, with our DFT code for the band edges and the permittivity, and pydefect 0.10.1 for the correction", "known_error": "Hydrogen's levels were 0.07 eV from measured ones on average in eight semiconductors; formation energies were 0.5 eV off for Schottky and Frenkel pairs, nearly all in halides, and a like calculation of neutral oxygen vacancies was 0.8 eV off."}, "notes": ["Charges from +1 to −1 were calculated, in a supercell of 50 atoms whose images lie 10.8 Å apart. There, at one mean-value k-point, away from Γ, VASP relaxed twelve defect structures with PBEsol, and then, with r²SCAN+rVV10, the best at each charge that the defect held. A relaxation stops, often at its first step in the second functional, once it is predicted to gain under 4 meV more in the first or 8 meV in the second, and that gain is counted. One that runs out of steps may have up to 50 meV left. The size correction (after Kumagai and Oba) uses a static permittivity of 7.6 to 8.9 by axis.", "H₂ is taken as no richer than at 1000 K and 1 bar, and all else is at 0 K.", "Only its likeliest places were calculated, so a lower one may have been missed. Only the nearest neighbours are listed, so longer bonds may be left out. HSE06 often makes so wide a gap too narrow, by a few tenths of an eV or, in the widest, by over 2 eV, so levels may lie further from one edge or both than is given, and one just inside the true gap may be missed. The edges' error also passes into the formation energies of charged states, and of those with a shallow or localised carrier.", "The remaining notes are on the crystal's structure and ground state.", "A crystal with this formula and space group has been made, but this one began from another, predicted structure, and needn't have the same arrangement of atoms.", "The gap in r²SCAN+rVV10 is typically 20 to 30% too narrow, by our tests."], "caution": "Some of these results are doubtful; see the notes after them.", "values": {"host_band_gap_eV": 2.97, "stable_charges": [1, -1], "transition_levels": [{"charges": "+1/-1", "above_valence_band_eV": 1.51, "below_conduction_band_eV": 1.46}], "formation_energy_with_fermi_level_at_valence_band_top_eV": {"+1": 0.02, "-1": 3.03}, "formation_energy_with_fermi_level_in_mid_gap_eV": 1.5, "growth_for_these_energies": {"favours_the_defect": "most", "chemical_potentials_from_elements_at_0_K_eV": {"H": -0.71}, "in_equilibrium_with": ["H₂ gas at 1000 K and 1 bar"]}}, "structure": {"cell": {"a": 6.68, "b": 11.725, "c": 6.656, "beta": 108.64}, "sites": [["Al", "4a", 0, 0.0847, 0], ["Al", "4a", 0.0314, 0.2525, 0.5026], ["Se", "4a", 0.1352, 0.4152, 0.3644], ["Se", "4a", 0.1457, 0.2542, 0.8877], ["Se", "4a", 0.1586, 0.0792, 0.3837]], "relaxed_in": "r²SCAN+rVV10", "starting_structure": "a calculated one from the Alexandria database"}, "ground_state": {"method": "r²SCAN+rVV10", "program": "our DFT code", "energy_above_hull_meV_per_atom": 5, "magnetic_order": "none"}, "notes_on_the_results": {"notes": ["Aligned by the mean electrostatic potential, HSE06's valence-band top lies 0.35 eV below r²SCAN+rVV10's, and its conduction-band bottom 0.14 eV above r²SCAN+rVV10's, whose gap is 2.48 eV with the supercell's settings. Unless it is said below, a deep level stays put while those edges move, so its depth changes by that edge's shift.", "The level (+1/−1) takes more than one electron at once (negative U), and there the charge 0 lies 0.82 eV higher with its hole self-trapped (and its self-interaction taken out).", "At a charge of +1, it has 1 Se at 1.54 Å. At a charge of −1, it has 3 Al at 1.92 to 1.96 Å.", "These further numbers aren't settled. The distortion that traps the hole costs 0.94 eV, so that its light would peak at 1.34 eV.", "With the Fermi level at the valence-band top, the formation energy is 2.35 eV at a charge of 0. By these runs that charge is never stable.", "The remaining notes are on the crystal's structure and ground state.", "The crystal lies 5 meV per atom above another structure of this formula, one built by analogy with a form of GaCrSe₃, in space group Pnma."]}, "run_times": {"this_property": ["Our DFT code, r²SCAN single point, 2 runs (10 atoms): 12 s (36 k-points) and 28 s (180 k-points) on 4 vCPUs (AMD EPYC).", "Our DFT code, r²SCAN single point with band energies (10 atoms, 36 k-points, bands at 97 k-points): 10 s on 16 vCPUs (AMD EPYC).", "Our DFT code, r²SCAN single point with band energies, 2 runs (10 atoms): 12 s (36 k-points, bands at 11 k-points) and 21 s (80 k-points, bands at 4 k-points) on 4 vCPUs.", "Our DFT code, HSE06 single point (10 atoms, 36 k-points): 47 s on 16 vCPUs (Intel Xeon).", "Our DFT code, r²SCAN DFPT Γ-point phonons, permittivity and Born charges with their ground state (10 atoms, 4×4×4 k-mesh, further k-points of its own for the field's response): 72 s on 16 vCPUs (Intel Xeon).", "pydefect, finite-size charge corrections, 21 runs: 2 to 3 s each on 4 vCPUs (AMD EPYC), summing to 52 s.", "Its runs, timed or not, include those on the perfect crystal, and any on an element, but not those behind its hull of competing phases."]}}